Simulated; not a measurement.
{"formula": "Ca2Bi2O5", "space_group": "P-1", "property": "band gap", "method": {"name": "HSE06, without phonons or spin–orbit coupling, but for the values that name the coupling", "program": "dft", "known_error": "In our tests on 150 semiconductors to which it gave 1 to 4 eV, HSE06 missed the measured gap by 0.3 eV on average, and was up to about 1 eV too narrow in ionic ones."}, "notes": ["HSE06's band edges were sought on its k-mesh, at points where the ground state's bands lie at or near their edges, and where its own levels pointed to a narrower gap. So a place that symmetry doesn't fix is usually taken from those bands, and is only rough.", "The change that spin–orbit coupling makes to the gap is from HSE06 made self-consistent with it.", "In our tests on 16 gaps under 4 eV, HSE06 with the coupling was 0.2 eV narrower than measured on average, and it can be 1 eV narrower in an ionic crystal.", "Coordinates of k are in the reciprocal axes of the conventional cell."], "caution": "The crystal's structure or ground state is in some doubt; see the notes after the results.", "values": {"band_gap_eV": 3.75, "gap_type": "indirect", "valence_top_at": "near k = (0.15, −0.5, 0.32)", "conduction_bottom_at": "zone-boundary point k = (0.5, 0, 0)", "least_direct_gap_eV": 3.84, "least_direct_gap_at": "zone-boundary point k = (0.5, 0, 0)", "band_gap_with_spin_orbit_eV": 3.69, "least_direct_gap_with_spin_orbit_eV": 3.78}, "structure": {"cell": {"a": 10.112, "b": 10.165, "c": 10.524, "alpha": 107.45, "beta": 116.87, "gamma": 93.32}, "sites": [["Ca", "2i", 0.0232, 0.4407, 0.3368], ["Ca", "2i", 0.071, 0.6709, 0.161], ["Ca", "2i", 0.1552, 0.9101, 0.9771], ["Ca", "2i", 0.2992, 0.2841, 0.1855], ["Ca", "2i", 0.3947, 0.653, 0.4848], ["Ca", "2i", 0.3993, 0.8426, 0.8538], ["Bi", "2i", 0.0727, 0.8116, 0.5341], ["Bi", "2i", 0.189, 0.0734, 0.3326], ["Bi", "2i", 0.2507, 0.1655, 0.8215], ["Bi", "2i", 0.2926, 0.5572, 0.0138], ["Bi", "2i", 0.3484, 0.4248, 0.6478], ["Bi", "2i", 0.4793, 0.9305, 0.3051], ["O", "2i", 0.0248, 0.0636, 0.7223], ["O", "2i", 0.0722, 0.5858, 0.9231], ["O", "2i", 0.1029, 0.1203, 0.1382], ["O", "2i", 0.12, 0.4239, 0.5786], ["O", "2i", 0.1362, 0.769, 0.7366], ["O", "2i", 0.152, 0.6708, 0.4081], ["O", "2i", 0.1949, 0.3403, 0.9668], ["O", "2i", 0.2228, 0.8829, 0.22], ["O", "2i", 0.3015, 0.959, 0.6773], ["O", "2i", 0.3254, 0.4049, 0.4339], ["O", "2i", 0.3315, 0.0897, 0.9968], ["O", "2i", 0.3251, 0.606, 0.232], ["O", "2i", 0.3991, 0.8324, 0.0724], ["O", "2i", 0.4286, 0.1331, 0.3409], ["O", "2i", 0.441, 0.638, 0.7257]], "relaxed_in": "r²SCAN", "starting_structure": "a calculated one from the Materials Project"}, "ground_state": {"method": "r²SCAN", "program": "dft", "energy_above_hull_meV_per_atom": 7, "band_gap_eV": 3.09, "band_gap_with_spin_orbit_eV": 3.02, "magnetic_order": "none"}, "notes_on_the_results": {"notes": ["The remaining notes are on the crystal's structure and ground state.", "Learned potentials relaxed some other structures of this formula and put them higher, and DFT didn't calculate them, so one may still be lower."]}, "run_times": {"this_property": ["HSE06 single point with band energies, 2 runs (54 atoms, 8 k-points, bands at 2 k-points): 52 to 75 s each on 32 vCPUs (AMD EPYC).", "HSE06+SOC single point with band energies (54 atoms, 8 k-points, bands at 2 k-points): 14 min on 32 vCPUs (Intel Xeon).", "Together these used 8.3 vCPU-hours."]}}